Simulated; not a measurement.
{"formula": "ErZn12", "space_group": "I4/mmm", "property": "orbital make-up of the electronic states", "method": {"name": "r²SCAN, with Löwdin's projections of the states", "program": "our DFT code", "known_error": "In our tests on 61 crystals, our DFT code and VASP agreed within 0.05 eV on a centre and 1 point on a share nine times in ten, but another choice of orbitals often changes a share by 10 to 60% of itself, and typically moves a centre by 0.1 eV, or by 0.3 for an early metal's d and 0.7 for a metal's p."}, "notes": ["Our DFT code projects the states on free atoms' orbitals, made orthogonal by Löwdin's method, and our own script averages over energy, so counts and shares are approximate.", "A shell's centre is the mean energy of the middle 80% of its filled states, over all its element's atoms, and its marks are the means around their 10% and 90% points. Its count includes its share of the bonds, so a formally empty shell has one too.", "In our tests against measurement (in arXiv:1505.05245 and arXiv:2007.11150), r²SCAN put the d states of Zn and Cd 1.6 to 3.2 eV too high.", "Energies are from the Fermi level, and states are counted down to −17 eV. A shell may have gaps between its marks, so its centre is a mean and needn't be a level. Weight in a distant band can pull a mark far out, and the centre too.", "Densities of states are of both spins, and are converged to about 5%, except beside narrow peaks and in dips. Those at the Fermi level are averaged over about 0.1 eV, so beside a steep edge they take in its tail.", "The d shell of Er is wide enough to take in part of the neighbours' states, so its weight in the filled states and at the Fermi level can be too high.", "The remaining notes are on the crystal's structure and ground state.", "Er is calculated as trivalent, with its 4f electrons held in the core, so their moment and levels are left out. Its PAW file is pslibrary's, regenerated with an added f projector that was set by agreement with VASP."], "caution": "Some of these results are doubtful; see the notes after them.", "structure": {"cell": {"a": 8.725, "c": 5.112}, "sites": [["Er", "2a", 0, 0, 0], ["Zn", "8f", 0.25, 0.25, 0.25], ["Zn", "8i", 0.354, 0, 0], ["Zn", "8j", 0.2831, 0.5, 0]], "relaxed_in": "r²SCAN", "starting_structure": "a measured one from the Crystallography Open Database"}, "values": {"filled_shells": {"Er 5d": {"electrons_per_atom": 3.2, "centre_eV": -2.27, "lower_mark_eV": -7.1, "upper_mark_eV": -0.5}, "Zn 3d": {"electrons_per_atom": 10.0, "centre_eV": -7.86, "lower_mark_eV": -8.6, "upper_mark_eV": -7.3}}, "states_at_the_fermi_level_per_eV_per_atom": 0.18, "mean_states_per_eV_per_atom_in_ranges_from_the_fermi_level": {"−1.5 to 0 eV": 0.3, "−0.3 to 0 eV": 0.19, "0 to 0.3 eV": 0.19, "0 to 1.5 eV": 0.2}, "shares_at_the_fermi_level_percent": {"Er 5d": 22, "Zn 3d": 3, "the rest": 75}, "states_at_the_fermi_level_per_eV_per_atom_of_its_element": {"Er 5d": 0.51, "Zn 3d": 0.005}}, "ground_state": {"method": "r²SCAN", "program": "our DFT code", "energy_above_hull_meV_per_atom": 0, "magnetic_order_without_4f_moments": "none"}, "notes_on_the_results": {"notes": ["Within 1.5 eV of the Fermi level the density of states, per eV and atom and averaged over about 0.1 eV, is highest (0.40) at −0.70 eV. Within 1.5 eV of the Fermi level it is lowest (0.17) at +0.90 eV.", "The rest of the states lies in shells that aren't named, such as most elements' outer s, or in no orbital, as between the atoms. At the Fermi level it is so large that the named shells are a poor description. Most metals' empty p shells aren't projected on, so their neighbours' counts and shares take in part of that weight."]}, "run_times": {"this_property": ["Our DFT code, r²SCAN single point with density of states (13 atoms, 8×8×8 k-mesh, 15×15×15 k-mesh for the density of states): 35 s on 16 vCPUs (AMD EPYC)."]}}